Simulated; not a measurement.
{"reaction": "[Au(C₂H₄NO₂)(H₂O)] ⇌ [Au(C₂H₄NO₂)(OH)]⁻ + H⁺", "what": "Loss of a proton from Au(I) with 1 × glycinate, at a net charge of 0", "ligand": {"name": "glycinate", "as_a_neutral_molecule": "C₂H₅NO₂", "SMILES_without_its_movable_protons,_and_with_its_donors_numbered": "[NH2:1]CC([O-:2])=[O:3]"}, "about": "An equilibrium in water at 25 °C and infinite dilution, of the sort that decides what wet etches, cleans and polishes dissolve and keep in solution. A complex here has one central atom, and is given in its lowest form found, with whatever number of bound waters that has. Ions and ligands are crossed to fill series, so many of these species would really precipitate, polymerise or react further, or form too slowly to be seen, and none of that is considered.", "series": ["Loss of a proton from M(I) with 1 × glycinate, at a net charge of 0", "Loss of a proton from Au(I) with 1 × L, at a net charge of 0", "Loss of a proton from Au(I) with n × glycinate, at a net charge of +1 − n", "Loss of a proton from Au(I) with 1 × glycinate, at a net charge of q"], "method": {"solvent": "There are two models of the water, both inside a continuum. The fuller one gives each solute 12 explicit outer waters, beyond any that are bound to its centre. The other has no outer waters. The continuum has no hydrogen bonds, and hydrates small or highly charged ions too weakly, so without outer waters a reaction that neutralises charge is often too favourable by many powers of ten.", "structures": "The learned potential OrbMol-v2, with a cheap continuum and corrections from DFT, searched the number of bound waters, the donors, the protons' places, the shape and the conformation. The lowest forms were then relaxed in B3LYP-D4 by PySCF, in C-PCM water with SMD's radii, with def2-SVP on H to F, def2-TZVP on heavier atoms (less the main groups' f functions), and diffuse functions on N, chalcogens and halogens. They were ranked by their free energy in ωB97M-V, the main method, less 8 kJ/mol for each bound water, which is our estimate of its gain from outer waters. The lowest was given outer waters, as were any close second and any likely form with one or two more bound waters, which may last only among outer ones. The lowest of those was then taken, by that method and the potential's vibrations, or by DFT's own where those were in doubt. It's used in every method. The model with no outer waters uses the form from which that cluster was begun, which needn't be its own lowest. Except under its clusters, a species is described below as it is with no outer waters.", "outer_waters": "The learned potential searched about 250 arrangements of the outer waters on that form, and B3LYP-D4 relaxed the whole of the likeliest cluster in which the solute keeps its protons and ligands. Its vibrations are from one-sided differences of DFT's forces, less the potential's estimate of their anharmonic error. A solute X has the chemical potential of X(H₂O)₁₂, less that of (H₂O)₁₂ at a twelfth of the liquid's concentration. One minimum so stands for the liquid's many arrangements. Bound waters may come off as it relaxes, which leaves more than 12 outer ones, and those further ones are subtracted at water's own chemical potential. The solute's conformation isn't searched again among the waters, so it may keep an inner hydrogen bond that they would really open. A free ligand, or an ion with only water's ligands, usually has the mean of two or three independent searches. Any CCSD(T) value with outer waters is ωB97M-V's, plus what CCSD(T) changes in the reaction without them, in which each proton is for this counted as H₃O⁺ less H₂O. There is none if a species has another form among the waters.", "free_energies": "All methods share the terms for nuclear motion: a rigid rotor with B3LYP-D4's unscaled harmonic vibrations, from differences of its forces, with Grimme's free-rotor entropy for modes under about 100 cm⁻¹. Small imaginary wavenumbers, which waters' nearly free turns often give, count as real. The terms include the spin's multiplicity and the symmetry number, which for a complex and its clusters is that of its donors on the nearest ideal polyhedron, halved if it's chiral and its ligand isn't. A linear complex has the whole molecule's, if that is larger. Other forms, conformers and orbital degeneracy aren't counted. Solutes are at 1 mol/L, and water is the pure liquid.", "energies": "Final energies are single points by PySCF, in the def2-TZVPD basis with density fitting, in SMD's continuum of water at 25 °C, with SMD18's radii for Br and I and at least 2 Å for each metal. Elements past Kr have def2's scalar-relativistic core potentials, and there is no other relativity, no spin–orbit coupling and no counterpoise correction. The second continuum is C-PCM, with 1.2 times the van der Waals radii (1.32 Å for H, and at least 2.4 Å for metals) and no surface tensions. The values in a vacuum are on the same structures. There most ions with two or more negative charges don't bind their last electrons, which only the basis holds in. CCSD(T) is a composite estimate of its basis limit in a vacuum, with ωB97M-V's solvation energy added: Hartree–Fock in quadruple zeta, MP2's correlation extrapolated from triple and quadruple zeta (both by PySCF), and Psi4's DLPNO-CCSD(T) less its local MP2 in triple zeta, with its normal cut-offs, but for a tight one on pairs and looser ones on triples. The bases are jun-cc-pV(n+d)Z for H, B to F and Al to Cl, cc-pwCVnZ for the d block, and aug-cc-pwCVnZ less its highest diffuse shell for the heavier p block, with core potentials from Cu on. The d block's outer cores and the heavier p block's d shells are correlated, and other cores are frozen. On 14 small reactions of ours, the local approximation was 0.014 eV (0.6% of their mean size) from canonical CCSD(T) on average, and at most 0.04 eV (3%), and bound every complex a little too weakly.", "water": "With outer waters, a water molecule's chemical potential is the step from (H₂O)₁₂ to (H₂O)₁₃, by the means of about 16 searches of each. Without them, it's that of one molecule in the continuum, at 55.34 mol/L.", "protons": "With outer waters, the proton's chemical potential is calculated, as the step from (H₂O)₁₂ to H⁺(H₂O)₁₂. Without them it isn't calculated: its hydration free energy is −1112.5 kJ/mol, which Tissandier and colleagues derived from measurements (as given by Kelly, Cramer and Truhlar, J. Phys. Chem. B 111, 408).", "properties": "Charges, spins and Wiberg's bond orders are of ωB97M-V's orbitals in SMD, in intrinsic atomic orbitals that are built on the free atoms' Hartree–Fock orbitals. The frontier levels are that calculation's too, where the lowest empty one is often a diffuse state, and the dipole is about the centre of mass.", "tests": "Of 464 species that were searched again with twice the starts, 13 came out over 14 kJ/mol lower with outer waters, which is 2.5 powers of ten in a constant, and 13 as much higher. The largest fall was 25 kJ/mol. Of 925 searches of outer waters on ions that had several, 1 ended over 25 kJ/mol above their middle one, or the lower of two. Such a stray is left out, but wouldn't be noticed in a complex with a ligand, which nearly always has only one. In 189 reactions with no outer waters, ωB97M-V/def2-QZVPPD was 2.9 kJ/mol from the main method on average (4.2% of their free energies' mean size). In 189 reactions with no outer waters, ωB97M-V by Psi4 was 0.9 kJ/mol from the main method on average (1.3% of their free energies' mean size).", "runs": "The runs below include those on rival forms, whose warnings needn't apply to the forms that are used."}, "results": [{"model": "with 12 outer waters", "equation": "[Au(C₂H₄NO₂)(H₂O)] ⇌ [Au(C₂H₄NO₂)(OH)]⁻ + H⁺", "known_error": "Against 183 pKa values of complexes and oxoacids that were measured, or follow from measured constants, ωB97M-V's values with 12 outer waters were 1.6 powers of ten off on average (26% of their mean size), with a mean error of −0.3. The other methods' average misses were: PBE0-D3(BJ) 2.2, r²SCAN-D4 2.6, CCSD(T) 2.1 (on 81). Between like-charged cases that differ only in the ion or the ligand, the 1548 changes were off by 55% of their measured mean size, and 90% of the 1221 of a power of ten or more had the right sign. Within one oxidation state, the 563 changes were off by 80% of their measured mean size, and 85% of the 362 of a power of ten or more had the right sign. The check of ωB97M-V, whose marks were 2 powers of ten, 50% and 85%, was missed. For the 50 with this case's charges, the mean error was −1.0, with a standard deviation of 2.2. Too few have this ion or this ligand to give an error for those.", "scatter": "Independent searches of one solute's outer waters scatter by about 6 kJ/mol, which here is a standard deviation of about 1.4 in the value.", "pKa": {"ωB97M-V": 5.3, "PBE0-D3(BJ)": 4.6, "r²SCAN-D4": 3.3, "CCSD(T)": 5.0}, "agreement": "The 4 methods agree in sign, and span 2.0, or 38% of ωB97M-V's value. They share the structures and the model of the water, whose errors aren't in that spread."}, {"model": "with no outer waters", "equation": "[Au(C₂H₄NO₂)(H₂O)] ⇌ [Au(C₂H₄NO₂)(OH)]⁻ + H⁺", "known_error": "Against 184 pKa values of complexes and oxoacids that were measured, or follow from measured constants, ωB97M-V's values with no outer waters were 3.7 powers of ten off on average (61% of their mean size), with a mean error of −1.6. The other methods' average misses were: PBE0-D3(BJ) 3.7, r²SCAN-D4 3.6, LC-ωPBE-D3(BJ) 3.8, CCSD(T) 4.3 (on 98). Between like-charged cases that differ only in the ion or the ligand, the 1583 changes were off by 91% of their measured mean size, and 87% of the 1256 of a power of ten or more had the right sign. Within one oxidation state, the 564 changes were off by 118% of their measured mean size, and 85% of the 363 of a power of ten or more had the right sign. The check of ωB97M-V, whose marks were 2 powers of ten, 50% and 85%, was missed. For the 51 with this case's charges, the mean error was −1.4, with a standard deviation of 3.9. Too few have this ion or this ligand to give an error for those.", "pKa": {"ωB97M-V": 4.6, "PBE0-D3(BJ)": 6.4, "r²SCAN-D4": 4.5, "LC-ωPBE-D3(BJ)": 7.1, "CCSD(T)": 5.9}, "agreement": "The 5 methods agree in sign, and span 2.6, or 57% of ωB97M-V's value. They share the structures and the model of the water, whose errors aren't in that spread.", "in_another_continuum": {"ωB97M-V in C-PCM": 3.7}}], "free_energy's_parts_kJ_per_mol": {"ωB97M-V energy in a vacuum": 1270.0, "ωB97M-V SMD solvation": -80.7, "the protons' cited hydration": -1112.5, "B3LYP-D4 nuclear motion, with spin and symmetry": -50.7, "total with no outer waters": 26.1, "ωB97M-V change to the model with outer waters": 4.3, "total with 12 outer waters": 30.4}, "species": [{"species": "[Au(C₂H₄NO₂)(H₂O)]", "spin": "singlet", "coordination_number": 2, "shape": "linear", "opposite_each_other": ["H₂O and amine N of C₂H₄NO₂"], "bonds_to_the_centre": [{"donor": "amine N of C₂H₄NO₂", "B3LYP-D4_lengths_Å": [2.045], "ωB97M-V_bond_orders": [0.47]}, {"donor": "H₂O", "B3LYP-D4_lengths_Å": [2.096], "ωB97M-V_bond_orders": [0.28]}], "ωB97M-V_charges_e": {"Au": 0.52, "C₂H₄NO₂": -0.7, "H₂O": 0.18}, "most_positive_proton": {"on": "O", "ωB97M-V_charge_e": 0.453, "B3LYP-D4_bond_length_Å": 0.974}, "ωB97M-V_levels_eV": {"highest filled": -9.545, "lowest empty": 0.684}, "ωB97M-V_dipole_D": 24.6, "ωB97M-V_SMD_solvation_energy_kJ_per_mol": -233.0, "CCSD_T1_diagnostic": 0.0157, "B3LYP-D4_zero_point_energy_kJ_per_mol": 250.2, "symmetry_number": 1, "searched": {"relaxations by the learned potential": 352, "constitutions ranked by DFT": 22, "forms that DFT began to relax": 11}, "other_forms": [{"form": "[Au(C₂H₅NO₂)(OH)]", "spin": "singlet", "shape": "linear", "donors": {"amine N of C₂H₅NO₂": 1, "OH": 1}, "the_ligands'_movable_protons_are_on": {"carboxyl O": 1}, "free_energy_above_it_with_no_outer_waters_kJ_per_mol": {"ωB97M-V": 1.3, "PBE0-D3(BJ)": -2.0, "r²SCAN-D4": -5.9, "LC-ωPBE-D3(BJ)": 0.9}}], "B3LYP-D4_harmonic_wavenumbers_cm⁻¹": "27 78 82 87 154 173 185 418 445 570 579 603 669 708 748 913 961 1062 1165 1196 1332 1359 1405 1438 1580 1588 1593 3092 3153 3457 3510 3712 3779", "B3LYP-D4_atoms_Å": "Au 0.000 0.000 0.000; N 0.584 0.138 -1.955; C 1.875 -0.499 -2.313; C 2.226 -0.364 -3.805; O 1.413 0.236 -4.555; O 3.321 -0.880 -4.152; H 0.618 1.131 -2.211; H -0.157 -0.259 -2.543; H 1.828 -1.566 -2.053; H 2.674 -0.043 -1.713; O -0.577 -0.170 2.008; H -0.444 0.654 2.510; H -1.520 -0.395 2.112", "forms_compared_with_outer_waters": {"about": "Each is from its own search, and as DFT left it. Their free energies are by ωB97M-V and the learned potential's vibrations, and are unsure by about 10 kJ/mol. ", "forms": [{"form": "[Au(C₂H₄NO₂)(H₂O)]", "spin": "singlet", "shape": "linear", "donors": {"amine N of C₂H₄NO₂": 1, "H₂O": 1}, "free_energy_kJ_per_mol": 0}, {"form": "[Au(C₂H₅NO₂)(OH)]", "spin": "singlet", "shape": "linear", "donors": {"amine N of C₂H₅NO₂": 1, "OH": 1}, "the_ligands'_movable_protons_are_on": {"carboxyl O": 1}, "free_energy_kJ_per_mol": 15}]}, "its_clusters_with_outer_waters": [{"hydrogen_bonds_given_to_the_outer_waters": 4, "hydrogen_bonds_taken_from_them": 5, "ωB97M-V_charge_on_them_e": -0.04, "B3LYP-D4_bonds_to_the_centre_Å": {"amine N of C₂H₄NO₂": [2.046], "H₂O": [2.071]}, "ωB97M-V_chemical_potential_less_that_with_no_outer_waters_kJ_per_mol": -17.9}], "the_first_cluster's_B3LYP-D4_atoms_Å": "Au 0.000 0.000 0.000; N 0.427 0.429 -1.954; C 1.826 0.256 -2.396; C 1.995 0.403 -3.912; O 1.245 1.186 -4.547; O 2.906 -0.301 -4.445; H 0.097 1.375 -2.185; H -0.160 -0.236 -2.487; H 2.180 -0.735 -2.089; H 2.462 1.009 -1.906; O -0.490 -0.566 1.931; H -1.071 0.113 2.382; H -1.031 -1.410 1.835; O -2.421 -2.532 -1.263; H -1.843 -2.273 -2.023; H -2.953 -3.272 -1.592; O -0.933 -1.385 -7.705; H -1.651 -2.027 -7.813; H -0.119 -1.931 -7.543; O -1.243 0.073 -5.382; H -0.378 0.495 -5.207; H -1.130 -0.419 -6.231; O -0.872 -1.778 -3.392; H -1.115 -1.170 -4.134; H -0.048 -2.227 -3.696; O 3.063 -0.515 -7.148; H 2.640 0.253 -7.560; H 3.000 -0.348 -6.171; O -0.211 3.144 -3.296; H 0.297 2.492 -3.835; H -1.114 3.101 -3.644; O 4.670 -1.819 -2.987; H 4.058 -1.242 -3.510; H 5.480 -1.876 -3.515; O 1.489 -2.840 -4.410; H 2.026 -2.023 -4.441; H 2.028 -3.444 -3.844; O 3.291 -4.187 -2.814; H 3.008 -4.297 -1.894; H 3.851 -3.369 -2.814; O -1.792 -2.794 1.400; H -2.648 -2.902 1.843; H -2.006 -2.714 0.436; O -1.971 1.301 3.114; H -2.320 1.032 3.979; H -2.759 1.520 2.589; O 1.387 -2.729 -7.213; H 2.007 -1.962 -7.274; H 1.384 -2.939 -6.253"}, {"species": "[Au(C₂H₄NO₂)(OH)]⁻", "spin": "singlet", "coordination_number": 2, "shape": "linear", "opposite_each_other": ["OH and amine N of C₂H₄NO₂"], "bonds_to_the_centre": [{"donor": "amine N of C₂H₄NO₂", "B3LYP-D4_lengths_Å": [2.073], "ωB97M-V_bond_orders": [0.39]}, {"donor": "OH", "B3LYP-D4_lengths_Å": [2.018], "ωB97M-V_bond_orders": [0.43]}], "ωB97M-V_charges_e": {"Au": 0.44, "C₂H₄NO₂": -0.74, "OH": -0.7}, "most_positive_proton": {"on": "O", "ωB97M-V_charge_e": 0.378, "B3LYP-D4_bond_length_Å": 0.969}, "ωB97M-V_levels_eV": {"highest filled": -9.306, "lowest empty": 1.042}, "ωB97M-V_dipole_D": 13.0, "ωB97M-V_SMD_solvation_energy_kJ_per_mol": -313.7, "CCSD_T1_diagnostic": 0.016, "B3LYP-D4_zero_point_energy_kJ_per_mol": 216.2, "symmetry_number": 1, "searched": {"relaxations by the learned potential": 176, "constitutions ranked by DFT": 8, "forms that DFT began to relax": 7}, "B3LYP-D4_harmonic_wavenumbers_cm⁻¹": "48 50 63 133 148 217 272 470 504 521 597 614 739 824 904 987 1067 1161 1190 1311 1359 1421 1455 1548 1589 3050 3144 3458 3517 3787", "B3LYP-D4_atoms_Å": "Au 0.000 0.000 0.000; N -0.145 -1.838 0.948; C -1.464 -2.206 1.513; C -1.822 -1.398 2.768; O -0.887 -0.828 3.389; O -3.037 -1.408 3.104; H 0.147 -2.565 0.287; H 0.545 -1.857 1.707; H -1.452 -3.270 1.807; H -2.239 -2.077 0.747; O 0.115 1.763 -0.975; H 0.660 2.353 -0.434", "its_clusters_with_outer_waters": [{"hydrogen_bonds_given_to_the_outer_waters": 2, "hydrogen_bonds_taken_from_them": 8, "ωB97M-V_charge_on_them_e": -0.48, "B3LYP-D4_bonds_to_the_centre_Å": {"amine N of C₂H₄NO₂": [2.062], "OH": [2.034]}, "ωB97M-V_chemical_potential_less_that_with_no_outer_waters_kJ_per_mol": -20.6}], "the_first_cluster's_B3LYP-D4_atoms_Å": "Au 0.000 0.000 0.000; N 0.184 -1.718 1.125; C -1.089 -2.286 1.617; C -1.894 -1.326 2.486; O -1.275 -0.495 3.209; O -3.151 -1.439 2.451; H 0.631 -2.420 0.511; H 0.822 -1.550 1.911; H -0.888 -3.183 2.229; H -1.695 -2.596 0.757; O -0.284 1.635 -1.177; H 0.472 2.233 -1.077; O -0.615 -2.246 -2.827; H -0.741 -2.732 -3.655; H -0.499 -1.299 -3.097; O -2.105 0.126 5.787; H -1.931 1.072 5.906; H -1.782 -0.073 4.878; O -4.591 -0.368 4.542; H -3.857 -0.141 5.152; H -4.113 -0.789 3.785; O -4.363 0.556 0.641; H -3.660 1.197 0.370; H -3.898 -0.137 1.145; O -2.091 2.226 2.916; H -3.064 2.187 3.054; H -1.801 1.296 3.017; O -2.493 2.535 0.150; H -2.233 2.495 1.098; H -1.684 2.257 -0.352; O 1.041 -3.511 -1.027; H 0.507 -3.037 -1.711; H 1.961 -3.399 -1.309; O -7.275 3.283 3.312; H -6.417 2.802 3.210; H -7.024 4.215 3.399; O -0.384 0.400 -3.551; H -0.311 0.916 -2.697; H 0.441 0.579 -4.027; O 1.400 -0.480 3.773; H 0.430 -0.436 3.597; H 1.756 0.331 3.380; O -4.913 1.903 3.032; H -4.884 1.131 3.653; H -4.852 1.481 2.142; O -4.550 -3.078 0.737; H -4.014 -2.507 1.338; H -4.796 -2.491 0.006"}], "run_times": ["a search by a learned potential (OrbMol-v2, with a cheap continuum), with single points by B3LYP-D4 in C-PCM water in PySCF, 2 runs (3 to 16 atoms): 18 to 152 s each on 8 vCPUs (AMD EPYC).", "relaxation of the likeliest forms by B3LYP-D4 in C-PCM water, in PySCF, 3 runs (13 to 16 atoms): 162 to 356 s each on 8 vCPUs (AMD EPYC, Intel Xeon).", "a search by a learned potential (OrbMol-v2, with a cheap continuum), with single points and forces by B3LYP-D4 in C-PCM water in PySCF, 2 runs (15 to 19 atoms): 199 to 250 s each on 8 vCPUs (AMD EPYC).", "relaxation of the likeliest forms by B3LYP-D4 in C-PCM water, in PySCF (3 atoms): 17 s on 4 vCPUs (AMD EPYC).", "vibrations by B3LYP-D4 in C-PCM water, in PySCF, 4 runs (3 to 13 atoms): 5 to 371 s each on 4 vCPUs (AMD EPYC).", "def2-TZVPD single points in PySCF, in four functionals in SMD water, and in ωB97M-V also in C-PCM and a vacuum, 7 runs (3 to 13 atoms): 11 to 304 s each on 4 vCPUs (AMD EPYC, Intel Xeon).", "a search for forms with more bound waters by a learned potential (OrbMol-v2, with a cheap continuum), with single points by B3LYP-D4 in C-PCM water in PySCF, 2 runs (15 to 16 atoms): 35 to 36 s each on 8 vCPUs (AMD EPYC, Intel Xeon).", "a search of outer waters by a learned potential (OrbMol-v2, with a cheap continuum), 3 runs (48 to 49 atoms): 840 to 962 s each on 32 vCPUs (AMD EPYC).", "relaxation with outer waters by B3LYP-D4 in C-PCM water, in PySCF, 3 runs (48 to 49 atoms): 437 to 679 s each on 16 vCPUs (AMD EPYC).", "def2-TZVPD single points in PySCF, in three functionals in SMD water, 3 runs (48 to 49 atoms): 773 to 1,150 s each on 16 vCPUs (AMD EPYC).", "vibrations with outer waters by B3LYP-D4 in C-PCM water, in PySCF, 4 runs (48 to 49 atoms): 1,270 to 1,554 s each on 32 vCPUs (AMD EPYC)."]}